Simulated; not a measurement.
{"formula": "YCuZnGa2", "space_group": "I-4m2", "property": "electric field gradients and quadrupole couplings", "method": {"name": "r²SCAN", "program": "dft", "known_error": "In our tests on 74 crystals, 83 quadrupole couplings of various elements lay typically 10% from the measured ones, and within 25% four times in five, though small ones can be far off."}, "notes": ["The gradients are for atoms at rest. Vzz is the tensor's principal value of largest size. A coupling is the size of eQVzz/h, for the isotope's tabulated quadrupole moment Q (Stone, IAEA, INDC(NDS)-0833, 2021)."], "caution": "Some of these results are doubtful; see the notes after them.", "structure": {"cell": {"a": 4.105, "c": 10.304}, "sites": [["Y", "2a", 0, 0, 0], ["Cu", "2c", 0, 0.5, 0.25], ["Zn", "2d", 0, 0.5, 0.75], ["Ga", "4e", 0, 0, 0.3818]], "relaxed_in": "r²SCAN", "starting_structure": "a calculated one from the Alexandria database"}, "values": {"sites": {"Y": {"Vzz_1e21_V_per_m2": 3.01, "asymmetry": 0.0}, "Cu": {"Vzz_1e21_V_per_m2": -1.06, "asymmetry": 0.0, "Vzz_axis": "along c", "isotope": "63Cu", "quadrupole_coupling_size_MHz": 5.65, "highest_NQR_line_MHz": 2.82}, "Zn": {"Vzz_1e21_V_per_m2": -1.37, "asymmetry": 0.0, "isotope": "67Zn", "quadrupole_coupling_size_MHz": 4.04, "highest_NQR_line_MHz": 1.21}, "Ga": {"Vzz_1e21_V_per_m2": 2.06, "asymmetry": 0.29, "isotope": "69Ga", "quadrupole_coupling_size_MHz": 8.53, "highest_NQR_line_MHz": 4.33}}}, "ground_state": {"method": "r²SCAN", "program": "dft", "energy_above_hull_meV_per_atom": 7, "magnetic_order": "none"}, "notes_on_the_results": {"notes": ["By Löwdin's projections, Cu's d orbitals hold 9.72 electrons, and dxy + dx²−y² − (dxz + dyz)/2 − dz² is +0.02, with z along the axis of Vzz. These counts move charge from anions to cations, so they compare only between sites with like neighbours, and to about 0.03 electron. A positive imbalance makes Vzz more positive, but uneven p orbitals, which aren't counted, often outweigh it.", "At Y, Zn and Ga, a coarser mesh of k-points may change the gradient by up to a quarter, or by 0.04 × 10²¹ V/m² where it is small."]}, "run_times": {"this_property": ["r²SCAN single point with electric field gradients, 2 runs (5 atoms): 43 s (2,048 k-points) and 76 s (4,608 k-points) on 4 vCPUs (Intel Xeon).", "r²SCAN single point (5 atoms, 972 k-points): 28 s on 4 vCPUs (Intel Xeon).", "Together these used 9.8 vCPU-minutes."]}}